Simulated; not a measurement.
{"property": "migration barrier, by several methods", "host": "Ga2O3", "host_structure": "β-phase", "defect": "interstitial K", "charge": 1, "unpaired_electrons": 0, "definition": "The highest point of the lowest path that was found on which the guest can travel without end in at least one direction, counted from the defect's lowest form (a form is a relaxed local minimum), at a fixed charge and spin. As for diffusion in equilibrium, the path needn't pass through that form, though a guest that starts there has to get out of it first. The guest may take a host atom's site while that atom stays beside it (within 3.3 Å for the lowest form, unless the path has a lower one, and about 4.5 Å on the way, or 0.3 Å more in the larger cell). It leaves out the energy to form the defect, and any trapping at others. That path is r²SCAN's, for travel along [0 1 0]. Only this charge was tried. It needn't be the stable one at a given Fermi level.", "in_every_method": "The structures are r²SCAN's, in fixed supercells on the host's r²SCAN lattice, and the other methods' values are at those. A method shares the doubts of those that it builds on. There is no zero-point, thermal or spin–orbit term, and the two functionals have no added dispersion term. The values are for supercells with no spin polarisation, and a state with opposite moments on two parts of the defect can be lower. A charged cell has a uniform background, and no correction, which would nearly cancel in a barrier.", "check_against_measurements": "The only measured barriers of interstitials in oxides were of H, Li and He in TiO₂, SnO₂ and In₂O₃. The methods agreed far better with each other than with those. The search can miss a lower form or path, which no later method would mend, and a measured barrier can include trapping or be along a harder direction.", "methods": [{"method": "r²SCAN", "program": "dft", "how": "Plane-wave PAW DFT, on the host's r²SCAN lattice, with the supercell fixed and all atoms free. Forms were relaxed from many starts and joined by climbing-image elastic bands, in r²SCAN at 420 eV, in 90 sites with one mean-value k-point. The search then went on from its low forms and hops in 240 sites with one mean-value k-point. In all it took 209 relaxations and 173 bands in r²SCAN. r²SCAN's barrier is from single points on the deciding structures, at 520 eV with 2×2×2 k-points. Those runs were made earlier, and aren't among the times below.", "known_error": "It missed 5 measured barriers in oxides by 0.42 eV on average (at worst 1.16 too low).", "barrier_eV": 0.39}, {"method": "HSE06", "program": "dft", "how": "r²SCAN's value, plus the change from r²SCAN to HSE06 in self-consistent single points, in 90 sites at 520 eV with one mean-value k-point.", "known_error": "It missed 5 measured barriers in oxides by 0.44 eV on average (at worst 1.17 too low).", "barrier_eV": 0.42}, {"method": "RPA+ on r²SCAN's orbitals", "program": "dft", "how": "r²SCAN's value, plus the change from r²SCAN to exact exchange with random-phase correlation and a local short-range correction, evaluated once on r²SCAN's orbitals. That is for the whole cell of 90 sites at 500 eV, without the cores' correlation, at the one k-point (½, ½, 0).", "known_error": "It missed 5 measured barriers in oxides by 0.47 eV on average (at worst 1.16 too low). Another k-point moved its change by up to 0.24 eV in a test with a small gap, and by 0.03 or less in four others.", "barrier_eV": 0.41, "each_run_with_its_scf": ["61.6 minutes on 32 vCPUs, with 22 GiB", "73.3 minutes on 32 vCPUs, with 22 GiB"]}, {"method": "RPA+ on HSE06's orbitals", "program": "dft", "how": "HSE06's value, plus the change from HSE06 to exact exchange with random-phase correlation and a local short-range correction, evaluated once on HSE06's orbitals. That is for the whole cell of 90 sites at 500 eV, without the cores' correlation, at the one k-point (½, ½, 0).", "known_error": "It missed 5 measured barriers in oxides by 0.47 eV on average (at worst 1.16 too low). Other k-points moved its change by up to 0.05 eV in five hops in Si and Ge.", "barrier_eV": 0.42, "each_run_with_its_scf": ["60.2 minutes on 32 vCPUs, with 32 GiB", "71.1 minutes on 32 vCPUs, with 32 GiB"]}, {"method": "CCSD(T) embedded in RPA+", "program": "dft", "how": "The value in RPA+ on HSE06's orbitals, plus the change when coupled cluster with singles, doubles and perturbative triples replaces it for a region around the defect, in the same cell and at the same k-point. It keeps about 8 to 11 virtual natural orbitals for each occupied one, with an MP2 correction for more. The rest of the crystal stays in RPA+.", "known_error": "It missed 5 measured barriers in oxides by 0.46 eV on average (at worst 1.13 too low). A larger region or more virtual orbitals moved it by up to 0.03 eV in five simple closed-shell hops.", "why_null": "It wasn't run, since a region of whole shells, with all the nearest neighbours of the atoms that change, would have over about 48 occupied orbitals, the limit that was set for these machines' memory.", "barrier_eV": null}], "structures": {"about": "r²SCAN's places in the smaller cell, in Å, of the atoms near the change, at the minimum and then at the saddle, where like atoms are paired by nearness. The saddle needn't lie beside the minimum, so the arrows needn't show a single hop, and an atom's periodic image may be nearer to the guest than the place that is shown.", "unit_cell_ang": [[12.255, 0.0, 0.0], [0.0, 3.039, 0.0], [-1.386, 0.0, 5.64]], "supercell_ang": [[0.0, -9.117, 0.0], [7.513, -4.558, -5.64], [10.869, 0.0, 5.64]], "atoms": ["K 0.00 0.00 0.00 → -0.69 0.22 -3.04", "O 1.83 -0.01 1.25 → 1.21 0.00 0.70", "O -2.10 0.00 -2.89 → -2.86 -0.04 -2.94", "Ga -4.61 0.00 -0.19 → -3.86 0.02 1.00", "Ga -2.24 0.00 1.44 → -0.67 0.05 0.29", "Ga 2.50 -1.63 1.07 → 2.19 -1.53 0.98", "Ga 2.50 1.61 1.07 → 2.19 1.53 0.98", "O -3.44 0.00 2.76 → -3.35 0.00 2.74", "O -5.03 -1.53 0.72 → -4.87 -1.46 0.68", "O -5.03 1.52 0.72 → -4.89 1.51 0.72", "Ga -2.51 0.00 -4.68 → -2.83 -0.03 -4.82", "O -2.75 0.00 -0.35 → -2.59 0.00 -0.38", "O -1.21 -1.56 1.61 → -1.06 -1.51 1.45", "O -1.21 1.55 1.61 → -1.08 1.52 1.50", "Ga -2.41 1.57 -1.83 → -2.62 1.58 -1.63", "Ga -2.40 -1.58 -1.83 → -2.61 -1.59 -1.72", "O -0.60 1.86 -1.28 → -0.51 1.54 -1.06", "O -6.49 -0.01 -1.00 → -6.65 0.00 -1.08", "O -0.60 -1.86 -1.27 → -0.55 -1.53 -1.15", "O 0.25 1.48 -4.12 → 0.70 1.60 -4.19", "O -4.41 1.42 -2.02 → -4.49 1.59 -1.95", "O -4.41 -1.43 -2.02 → -4.50 -1.63 -1.95", "O 0.25 -1.49 -4.12 → 0.49 -1.56 -4.13", "Ga -5.49 0.00 -2.62 → -5.25 -0.02 -2.39", "O 2.96 -1.61 2.86 → 2.67 -1.53 2.75", "O 2.96 1.60 2.86 → 2.68 1.52 2.74", "Ga 2.33 -0.01 3.78 → 2.33 0.00 3.88", "Ga 0.83 -1.58 -2.40 → 0.93 -1.67 -2.31", "Ga 0.83 1.57 -2.40 → 1.46 1.58 -2.52", "O 1.72 0.00 -1.95 → 1.83 -0.10 -2.00", "O 0.44 0.00 3.55 → 0.41 0.00 3.57", "O -3.52 -1.50 -4.99 → -3.62 -1.63 -5.07", "O -3.52 1.49 -5.00 → -3.61 1.58 -5.07", "Ga 0.71 0.00 -5.29 → 0.78 -0.02 -5.42", "O -1.20 0.00 -5.99 → -1.25 0.01 -5.84", "Ga -6.94 -1.57 0.41 → -6.77 -1.47 0.27", "Ga -6.94 1.56 0.41 → -6.79 1.50 0.33", "O 3.60 -1.57 -0.41 → 3.53 -1.54 -0.33", "O 3.60 1.56 -0.41 → 3.52 1.51 -0.34", "Ga -0.71 3.04 0.26 → -0.68 3.01 0.29", "Ga -0.52 -1.55 3.33 → -0.57 -1.51 3.23", "Ga -0.52 1.55 3.33 → -0.59 1.52 3.26", "Ga -3.97 3.01 0.95 → -3.91 3.03 0.99", "O 1.23 -2.97 0.72 → 1.21 -3.04 0.65", "Ga -3.97 -3.02 0.95 → -3.94 -3.02 0.90", "O 1.23 2.95 0.72 → 1.21 3.05 0.72", "O -2.25 -3.09 -2.97 → -2.13 -3.03 -2.92", "Ga -0.71 -3.05 0.26 → -0.70 -3.03 0.31", "O -2.25 3.08 -2.97 → -2.12 2.96 -2.91", "O 5.02 0.00 1.31 → 5.12 -0.02 1.49", "O -7.28 0.00 1.51 → -7.19 -0.01 1.49", "Ga -3.81 1.52 3.88 → -3.76 1.49 3.90", "Ga -3.81 -1.53 3.88 → -3.74 -1.45 3.93"]}, "run_times": ["r²SCAN single point, in the DFT code, 2 runs (91 atoms): 12 to 13 s each on 16 vCPUs (AMD EPYC).", "HSE06 single point, in the DFT code, 2 runs (91 atoms): 50 to 54 s each on 16 vCPUs (AMD EPYC).", "RPA+ single point, in the DFT code, 4 runs (91 atoms): 3,616 to 4,400 s each on 32 vCPUs (Intel Xeon)."]}